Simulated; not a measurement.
{"material": "amorphous SiO₂/largely crystalline HfO₂ with an oxide layer of 50% Ca and 50% Zr", "family": "dipole layers between amorphous silica and largely crystalline hafnia", "design": {"dopant": "Zr", "codopant": "Ca", "share": 50}, "added_cations_1e14_per_cm2": {"Ca": 3.63, "Zr": 3.63}, "method": "Learned potentials made this structure. NEP89 quenched the two films, and PET-MAD relaxed them, and then, with every mass set to 25 u, melted the middle of the stack at 5000 K, held it at 3200 K for 4.5 ps, cooled it to 1400 K in 9 ps and then to 100 K, and relaxed it. r²SCAN at 500 eV (PAW, Γ point, dipole correction) then relaxed it for up to 12 steps, towards 0.12 eV/Å. Atoms tagged 0 stayed where the potentials put them, and those tagged 2 moved as one body. The undoped stacks' and crystalline oxides' values were calculated beforehand in the DFT code, with the same PAW files. A threshold shift is the vacuum step of a blank, which is the same stack with a layer of HfO₂, less this stack's.", "check_against_measurements": "This method missed its check: for six elements, differences between mean shifts were 0.32 V off, where 0.25 was allowed and predicting no change gives 0.44. That supports a large change's direction, and not its size. The other quantities are unchecked. No measured shift was compared for Ca. No measured shift was compared for Zr.", "limits": "There is no silicon channel, gate metal or fixed charge, and the layer was put at the interface by hand. The potentials have no explicit long-range electrostatics. PET-MAD's energies favour large dipoles more than r²SCAN's do, so it probably exaggerates differences between layers. The slab's free faces can set its gap. The melt's height is fixed by an assumed volume for each oxide, which the added thickness mostly repeats.", "note": "This is one small glass. Its step scatters from glass to glass by 0.6 to 1.2 V, depending on the layer, so only the mean of many is a prediction. A state's shares are as the DFT code divides it among the atoms, and another division would give other shares.", "zero_of_the_shifts": "The blank only adds HfO₂ to HfO₂, which should shift nothing, yet its vacuum step lies 0.26 ± 0.05 V from that of the stack with no layer, for an unknown cause. So the zero of these shifts is unsure by about that much, and those from the blank were mostly more negative than the measured ones.", "threshold_shift_of_all_cells_V": {"mean": -0.482, "standard_error": 0.075, "cells": 127, "mean_from_the_stack_with_no_layer": -0.213}, "r2SCAN": {"vacuum_step_hafnia_less_silica_eV": -1.044, "slab_gap_eV": 4.026, "highest_filled_state_shares": {"O": 0.95, "Si": 0.01, "Hf": 0.02, "Ca": 0.01, "Zr": 0.02}, "lowest_empty_state_shares": {"O": 0.39, "Si": 0.0, "Hf": 0.59, "Ca": 0.0, "Zr": 0.02}, "threshold_shift_V": 0.248, "largest_force_left_eV_per_angstrom": 0.093, "dopants": {"Ca": {"effective_coordination_number": 4.05, "oxygen_bond_angstrom": 2.292, "share_of_its_oxygens_on_Si": 0.27, "share_of_its_oxygens_on_Hf": 0.6}, "Zr": {"effective_coordination_number": 5.27, "oxygen_bond_angstrom": 2.088, "share_of_its_oxygens_on_Si": 0.05, "share_of_its_oxygens_on_Hf": 0.85}}, "Si_O_Si_bridges": 46, "oxygens_on_one_Si": 4, "O_O_bonds": 0}, "structure_from_the_learned_potentials": {"cell_angstrom": [10.5, 10.5, 29.0], "elements": "O Si O O Si O O O Si O O O Si Si O O Si O O Si Si Si O O O O O O O Si Si O O Si O Si Si O Si O O O O O O O Si O O Si O Si O Si O Si O O O Si O O O Si O O Si Si O O O O O O Hf O O Hf O Hf O Hf O O Hf O O O O O O Hf O O Hf Hf O O Hf O Hf O O O O O O Hf Hf Hf O Hf O Hf Hf O Hf O O O O Hf O O O Hf Hf O O Hf O O O Hf O O Hf O O O Hf O O O O O O O O O Ca Ca O Zr Zr Ca O Ca Zr O O O O Zr", "tags": "11101001111001111000000001101101110011010000100011111010011010010000101122212222121121212211212111112211211111222112112211221221122212111222122111111111111111111111", "positions_angstrom": [[8.492, 7.914, 17.856], [9.709, 9.449, 12.148], [5.945, 6.116, 9.177], [5.727, 4.44, 7.382], [7.268, 8.257, 13.745], [9.86, 3.636, 5.982], [4.069, 10.345, 7.72], [7.446, 7.789, 10.35], [0.709, 1.562, 11.885], [6.762, 3.774, 9.685], [6.161, 7.692, 12.61], [3.89, 1.062, 5.378], [5.192, 7.603, 6.166], [6.048, 0.937, 10.927], [0.769, 4.686, 9.997], [3.167, 5.869, 9.266], [1.54, 6.012, 9.375], [2.062, 2.992, 5.731], [9.553, 6.292, 6.14], [6.739, 4.906, 8.539], [4.602, 10.347, 6.175], [10.162, 10.208, 6.608], [0.714, 2.523, 7.918], [4.682, 3.587, 5.294], [3.867, 2.398, 7.637], [8.346, 9.292, 12.99], [4.857, 1.478, 11.88], [0.279, 1.008, 5.81], [8.915, 2.296, 9.179], [8.486, 8.634, 9.447], [3.622, 2.554, 6.017], [1.227, 7.157, 10.481], [3.409, 3.687, 11.406], [6.069, 8.265, 11.076], [6.201, 0.14, 6.343], [4.479, 6.776, 9.01], [1.084, 6.975, 12.129], [0.6, 1.364, 10.304], [4.22, 1.172, 8.662], [3.194, 1.352, 9.888], [7.399, 4.626, 5.406], [4.439, 8.884, 5.468], [8.222, 4.952, 7.853], [5.248, 6.187, 5.371], [5.685, 1.196, 9.355], [1.017, 6.368, 7.847], [5.783, 4.693, 5.789], [9.318, 7.638, 8.476], [10.461, 5.725, 12.326], [10.411, 4.422, 11.368], [2.417, 6.57, 12.861], [3.474, 2.13, 11.299], [10.333, 0.412, 12.584], [8.778, 4.847, 6.306], [6.17, 9.871, 11.184], [7.301, 9.563, 6.846], [8.658, 9.953, 6.067], [0.335, 3.095, 12.217], [5.407, 7.87, 17.883], [10.303, 7.266, 7.231], [7.409, 1.773, 11.248], [10.142, 0.188, 8.162], [4.367, 7.405, 7.536], [7.994, 2.97, 10.315], [7.586, 9.566, 8.448], [0.325, 8.695, 6.578], [10.347, 1.604, 8.929], [0.586, 2.57, 6.303], [0.028, 2.847, 19.793], [6.732, 8.081, 6.443], [9.404, 9.426, 10.539], [4.703, 7.853, 10.265], [8.726, 9.513, 21.692], [5.226, 6.79, 21.891], [1.727, 8.264, 23.277], [3.605, 1.763, 16.36], [3.468, 1.868, 23.7], [10.473, 0.428, 22.17], [5.22, 4.26, 21.694], [10.473, 5.676, 22.178], [5.172, 2.71, 18.105], [5.228, 8.263, 23.281], [3.544, 5.429, 19.928], [0.188, 8.14, 19.192], [6.974, 0.426, 22.178], [1.958, 10.473, 18.039], [6.972, 1.866, 23.706], [5.436, 5.31, 18.005], [10.476, 9.559, 23.644], [1.724, 6.789, 21.889], [8.815, 2.579, 17.978], [8.801, 3.985, 19.564], [1.723, 1.54, 21.885], [0.133, 8.046, 16.247], [8.72, 3.012, 23.282], [1.537, 9.459, 16.226], [3.345, 2.912, 19.775], [3.424, 8.087, 19.528], [10.373, 1.337, 18.182], [0.084, 0.386, 16.362], [1.721, 3.012, 23.278], [6.98, 9.559, 23.654], [3.513, 0.142, 20.07], [7.016, 2.92, 19.739], [3.476, 7.12, 23.7], [8.569, 0.058, 18.016], [1.515, 2.955, 14.79], [5.212, 4.053, 19.627], [1.682, 4.194, 16.315], [5.243, 9.242, 19.565], [10.473, 1.865, 23.702], [3.474, 5.676, 22.176], [8.725, 6.79, 21.89], [3.514, 1.471, 18.367], [1.623, 4.136, 19.616], [8.723, 1.543, 21.888], [1.808, 9.232, 19.664], [6.987, 8.099, 19.904], [3.478, 9.562, 23.652], [10.478, 7.117, 23.705], [10.427, 5.39, 20.037], [8.707, 9.242, 19.525], [5.232, 9.51, 21.696], [5.224, 1.539, 21.892], [6.962, 0.122, 20.0], [8.727, 8.263, 23.278], [6.973, 5.675, 22.179], [1.66, 5.604, 18.092], [5.167, 0.112, 18.061], [3.473, 0.426, 22.175], [6.964, 4.308, 23.655], [1.73, 9.511, 21.691], [1.553, 2.803, 17.819], [5.22, 3.014, 23.28], [8.61, 5.384, 18.041], [10.444, 0.12, 19.928], [6.986, 1.506, 18.207], [8.715, 4.262, 21.697], [6.978, 7.116, 23.706], [1.721, 4.261, 21.695], [6.985, 6.64, 18.476], [10.466, 4.308, 23.651], [3.469, 4.311, 23.652], [6.95, 5.416, 20.096], [8.837, 4.106, 11.105], [0.031, 5.253, 16.092], [6.666, 1.856, 16.275], [0.312, 8.344, 12.585], [6.635, 4.639, 15.201], [6.58, 9.147, 14.896], [4.792, 9.418, 16.081], [8.725, 9.354, 15.98], [2.92, 8.064, 16.829], [10.269, 6.633, 17.68], [3.66, 6.52, 17.935], [8.714, 5.138, 14.667], [4.393, 3.079, 14.206], [4.008, 5.068, 12.992], [5.412, 3.43, 15.97], [2.795, 10.167, 14.866], [8.193, 7.186, 14.463], [3.501, 4.993, 16.308], [2.3, 1.412, 12.309], [2.974, 1.709, 14.487]]}, "structure_after_r2SCAN": {"cell_angstrom": [10.5, 10.5, 29.0], "elements": "O Si O O Si O O O Si O O O Si Si O O Si O O Si Si Si O O O O O O O Si Si O O Si O Si Si O Si O O O O O O O Si O O Si O Si O Si O Si O O O Si O O O Si O O Si Si O O O O O O Hf O O Hf O Hf O Hf O O Hf O O O O O O Hf O O Hf Hf O O Hf O Hf O O O O O O Hf Hf Hf O Hf O Hf Hf O Hf O O O O Hf O O O Hf Hf O O Hf O O O Hf O O Hf O O O Hf O O O O O O O O O Ca Ca O Zr Zr Ca O Ca Zr O O O O Zr", "tags": "11101001111001111000000001101101110011010000100011111010011010010000101122212222121121212211212111112211211111222112112211221221122212111222122111111111111111111111", "positions_angstrom": [[8.436, 7.96, 17.823], [9.688, 9.458, 12.14], [5.947, 6.118, 9.167], [5.727, 4.44, 7.382], [7.228, 8.288, 13.735], [9.86, 3.636, 5.982], [4.069, 10.345, 7.72], [7.439, 7.784, 10.344], [0.699, 1.564, 11.874], [6.76, 3.77, 9.676], [6.143, 7.715, 12.597], [3.89, 1.062, 5.378], [5.192, 7.603, 6.166], [6.046, 0.945, 10.919], [0.768, 4.693, 9.986], [3.168, 5.869, 9.259], [1.543, 6.017, 9.372], [2.062, 2.992, 5.731], [9.553, 6.292, 6.14], [6.739, 4.906, 8.539], [4.602, 10.347, 6.175], [10.162, 10.208, 6.608], [0.714, 2.523, 7.918], [4.682, 3.587, 5.294], [3.867, 2.398, 7.637], [8.327, 9.296, 12.977], [4.849, 1.478, 11.867], [0.279, 1.008, 5.81], [8.913, 2.292, 9.174], [8.481, 8.631, 9.445], [3.622, 2.554, 6.017], [1.231, 7.164, 10.473], [3.381, 3.681, 11.415], [6.064, 8.276, 11.064], [6.201, 0.14, 6.343], [4.479, 6.776, 9.01], [1.068, 6.991, 12.116], [0.605, 1.356, 10.296], [4.22, 1.172, 8.662], [3.192, 1.348, 9.883], [7.399, 4.626, 5.406], [4.439, 8.884, 5.468], [8.222, 4.952, 7.853], [5.248, 6.187, 5.371], [5.686, 1.206, 9.346], [1.017, 6.368, 7.847], [5.783, 4.693, 5.789], [9.318, 7.638, 8.476], [10.454, 5.736, 12.302], [10.408, 4.43, 11.352], [2.389, 6.604, 12.874], [3.461, 2.127, 11.296], [10.308, 0.425, 12.572], [8.778, 4.847, 6.306], [6.174, 9.88, 11.163], [7.301, 9.563, 6.846], [8.658, 9.953, 6.067], [0.334, 3.1, 12.189], [5.346, 7.914, 17.84], [10.303, 7.266, 7.231], [7.404, 1.782, 11.245], [10.142, 0.188, 8.162], [4.367, 7.405, 7.536], [7.993, 2.971, 10.309], [7.586, 9.566, 8.448], [0.325, 8.695, 6.578], [10.347, 1.604, 8.929], [0.586, 2.57, 6.303], [-0.02, 2.893, 19.755], [6.732, 8.081, 6.443], [9.393, 9.433, 10.532], [4.701, 7.861, 10.252], [8.67, 9.557, 21.648], [5.17, 6.834, 21.847], [1.671, 8.308, 23.232], [3.574, 1.761, 16.334], [3.412, 1.912, 23.656], [10.417, 0.472, 22.126], [5.164, 4.305, 21.65], [10.417, 5.721, 22.133], [5.119, 2.741, 18.088], [5.172, 8.308, 23.237], [3.494, 5.482, 19.879], [0.136, 8.189, 19.152], [6.918, 0.47, 22.134], [1.895, 10.515, 18.0], [6.916, 1.91, 23.662], [5.376, 5.345, 17.952], [10.42, 9.603, 23.6], [1.668, 6.834, 21.845], [8.771, 2.624, 17.949], [8.748, 4.031, 19.523], [1.667, 1.584, 21.84], [0.067, 8.097, 16.222], [8.664, 3.057, 23.237], [1.471, 9.501, 16.194], [3.283, 2.963, 19.735], [3.363, 8.132, 19.483], [10.327, 1.379, 18.146], [0.04, 0.448, 16.315], [1.665, 3.056, 23.234], [6.924, 9.604, 23.61], [3.456, 0.186, 20.028], [6.964, 2.97, 19.701], [3.42, 7.164, 23.656], [8.528, 0.101, 17.981], [1.492, 3.0, 14.756], [5.157, 4.105, 19.585], [1.62, 4.253, 16.269], [5.184, 9.278, 19.524], [10.417, 1.909, 23.658], [3.418, 5.721, 22.131], [8.669, 6.834, 21.846], [3.461, 1.506, 18.338], [1.57, 4.174, 19.571], [8.667, 1.587, 21.844], [1.753, 9.275, 19.626], [6.929, 8.14, 19.865], [3.422, 9.606, 23.608], [10.422, 7.162, 23.661], [10.368, 5.438, 19.982], [8.655, 9.283, 19.488], [5.176, 9.555, 21.651], [5.168, 1.583, 21.848], [6.906, 0.163, 19.953], [8.671, 8.308, 23.234], [6.917, 5.719, 22.135], [1.61, 5.644, 18.044], [5.114, 0.142, 18.025], [3.417, 0.47, 22.13], [6.908, 4.352, 23.611], [1.674, 9.555, 21.647], [1.504, 2.85, 17.769], [5.164, 3.058, 23.236], [8.544, 5.426, 17.998], [10.391, 0.165, 19.892], [6.939, 1.549, 18.187], [8.659, 4.307, 21.653], [6.922, 7.16, 23.662], [1.665, 4.305, 21.651], [6.924, 6.688, 18.431], [10.41, 4.352, 23.607], [3.413, 4.355, 23.608], [6.889, 5.464, 20.048], [8.836, 4.112, 11.088], [-0.04, 5.292, 16.058], [6.629, 1.895, 16.254], [0.29, 8.354, 12.572], [6.548, 4.676, 15.157], [6.533, 9.21, 14.854], [4.733, 9.447, 16.043], [8.667, 9.415, 15.958], [2.854, 8.11, 16.806], [10.202, 6.673, 17.644], [3.598, 6.56, 17.895], [8.628, 5.156, 14.665], [4.37, 3.069, 14.183], [3.927, 5.054, 13.046], [5.363, 3.445, 15.948], [2.727, 10.189, 14.826], [8.123, 7.211, 14.48], [3.44, 5.043, 16.232], [2.285, 1.408, 12.3], [2.93, 1.724, 14.47]]}, "run_times": ["melt and quench of 2 cells with the learned potential PET-MAD, 64 runs (164 atoms): 1,963 to 5,732 s each on 4 vCPUs (AMD EPYC, Intel Xeon).", "r²SCAN relaxation, 127 runs (164 atoms): 104 to 916 s each on 16 vCPUs (AMD EPYC, Intel Xeon).", "HSE06 single point, 4 runs (164 atoms): 477 to 692 s each on 16 vCPUs (AMD EPYC, Intel Xeon)."]}